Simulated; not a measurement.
{"formula": "Ag4Al5", "space_group": "P-1", "property": "orbital make-up of the electronic states", "method": {"name": "r²SCAN, with Löwdin's projections of the states", "program": "our DFT code", "known_error": "In our tests on 61 crystals, our DFT code and VASP agreed within 0.05 eV on a centre and 1 point on a share nine times in ten, but another choice of orbitals often changes a share by 10 to 60% of itself, and typically moves a centre by 0.1 eV, or by 0.3 for an early metal's d and 0.7 for a metal's p."}, "notes": ["Our DFT code projects the states on free atoms' orbitals, made orthogonal by Löwdin's method, and our own script averages over energy, so counts and shares are approximate.", "A shell's centre is the mean energy of the middle 80% of its filled states, over all its element's atoms, and its marks are the means around their 10% and 90% points. Its count includes its share of the bonds, so a formally empty shell has one too.", "Energies are from the Fermi level, and states are counted down to −12 eV, or −17 for Al 3p. A shell may have gaps between its marks, so its centre is a mean and needn't be a level. Weight in a distant band can pull a mark far out, and the centre too.", "Densities of states are of both spins, and are converged to about 5%, except beside narrow peaks and in dips. Those at the Fermi level are averaged over about 0.1 eV, so beside a steep edge they take in its tail."], "caution": "Some of these results are doubtful; see the notes after them.", "values": {"filled_shells": {"Ag 4d": {"electrons_per_atom": 9.7, "centre_eV": -5.76, "lower_mark_eV": -6.9, "upper_mark_eV": -4.3}, "Al 3p": {"electrons_per_atom": 2.3, "centre_eV": -4.21, "lower_mark_eV": -8.3, "upper_mark_eV": -0.8}}, "states_at_the_fermi_level_per_eV_per_atom": 0.3, "mean_states_per_eV_per_atom_in_ranges_from_the_fermi_level": {"−1.5 to 0 eV": 0.31, "−0.3 to 0 eV": 0.33, "0 to 0.3 eV": 0.28, "0 to 1.5 eV": 0.29}, "shares_at_the_fermi_level_percent": {"Al 3p": 48, "Ag 4d": 9, "the rest": 43}, "states_at_the_fermi_level_per_eV_per_atom_of_its_element": {"Ag 4d": 0.057, "Al 3p": 0.26}}, "structure": {"cell": {"a": 4.997, "b": 5.001, "c": 7.319, "alpha": 70.77, "beta": 89.83, "gamma": 60.48}, "sites": [["Ag", "2i", 0.0995, 0.1258, 0.324], ["Ag", "2i", 0.4321, 0.4532, 0.3265], ["Al", "1a", 0, 0, 0], ["Al", "2i", 0.2279, 0.2166, 0.6632], ["Al", "2i", 0.3361, 0.3284, 0.9991]], "relaxed_in": "r²SCAN", "starting_structure": "a calculated one from the Alexandria database"}, "ground_state": {"method": "r²SCAN", "program": "our DFT code", "energy_above_hull_meV_per_atom": 38, "magnetic_order": "none"}, "notes_on_the_results": {"notes": ["Within 1.5 eV of the Fermi level the density of states, per eV and atom and averaged over about 0.1 eV, is highest (0.37) at −0.40 eV. Within 1.5 eV of the Fermi level it is lowest (0.24) at −1.05 eV.", "The rest of the states lies in shells that aren't named, such as most elements' outer s, or in no orbital, as between the atoms. At the Fermi level it is so large that the named shells are a poor description. Most metals' empty p shells aren't projected on, so their neighbours' counts and shares take in part of that weight."]}, "run_times": {"this_property": ["Our DFT code, r²SCAN single point with density of states (9 atoms, 432 k-points, 2,560-point k-mesh for the density of states): 39 s on 16 vCPUs (AMD EPYC)."]}}